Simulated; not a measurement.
{"series": "CH3C(C)C(CH)CH3* + O* → CH3C(C)C(C)CH3* + OH*, on the clean faces of conductors", "what_changes": "the face", "about": "These values are gathered from the members' own records, and the series may have further members that aren't given here. A pair of members is compared in the methods that have both. The methods disagree on it if two put it in opposite orders, each by more than any stated margin, and it's otherwise too close to tell if one is within that margin. Signs are counted likewise. A percentage is null where the mean size is within the margin. Agreement between methods doesn't show that they're right.", "quantities": [{"quantity": "the reaction's energy, in eV", "methods_and_checks": ["Plane-wave PAW DFT. rev-vdW-DF2 made the structures and vibrations, from starts that learned potentials proposed, and r²SCAN+rVV10, optB88-vdW and RPBE are single points on those structures. optB88-vdW is close kin to rev-vdW-DF2, so their agreement shows little, and RPBE has no dispersion, so it binds large fragments too weakly. A star marks what is adsorbed. Each fragment is alone in its cell on a clean face, where a film that grows is crowded and rough. Energies are electronic, with no zero-point energy unless they say so. Against 9 binding energies of H, O and small molecules on Ru, Rh and Ir, derived from measurements, the mean absolute error was 0.33 eV (29% of the mean size) in rev-vdW-DF2, 0.49 (43%) in r²SCAN+rVV10, 0.33 (29%) in optB88-vdW and 0.29 (25%) in RPBE. In rev-vdW-DF2, all of them were too strong. RPBE's error is mostly that of NH₃ and two alkanes, which it binds too weakly or not at all. In rev-vdW-DF2, 7 differences between them of over 0.2 eV (0.61 on average) were 25% off, and 100% had the right sign. So rev-vdW-DF2 missed our pass mark (0.2 eV and 25%, with differences under 50% off and 85% right in sign). Trends between faces are barely tested. No measured case had a halogen, a precursor or a large ligand, or was on Mo or a compound."], "members": [{"member": "Ru(0001)", "rev-vdW-DF2": 0.46, "r²SCAN+rVV10": 0.51, "optB88-vdW": 0.46, "RPBE": 0.4}, {"member": "Ru(10-11)", "rev-vdW-DF2": 0.07, "r²SCAN+rVV10": -0.01, "optB88-vdW": 0.09, "RPBE": 0.13}], "agreement": {"margin": 0.05, "all methods but RPBE": {"on_each_member's_sign": {"agree": 1, "disagree": 0, "too_close_to_tell": 1}, "on_each_pair's_order": {"agree": 1, "disagree": 0}}, "all methods": {"on_each_member's_sign": {"agree": 1, "disagree": 0, "too_close_to_tell": 1}, "on_each_pair's_order": {"agree": 1, "disagree": 0}}, "r²SCAN+rVV10 against rev-vdW-DF2": {"on_each_member's_sign": {"agree": 1, "disagree": 0, "too_close_to_tell": 1}, "on_each_pair's_order": {"agree": 1, "disagree": 0}, "mean_difference": -0.015, "mean_absolute_difference_as_percent_of_the_mean_size": 24.5, "mean_absolute_difference_in_changes_between_members_as_percent_of_their_mean_size": 33.3}, "optB88-vdW against rev-vdW-DF2": {"on_each_member's_sign": {"agree": 2, "disagree": 0}, "on_each_pair's_order": {"agree": 1, "disagree": 0}, "mean_difference": 0.01, "mean_absolute_difference_as_percent_of_the_mean_size": 3.8, "mean_absolute_difference_in_changes_between_members_as_percent_of_their_mean_size": 5.1}, "RPBE against rev-vdW-DF2": {"on_each_member's_sign": {"agree": 2, "disagree": 0}, "on_each_pair's_order": {"agree": 1, "disagree": 0}, "mean_difference": 0.0, "mean_absolute_difference_as_percent_of_the_mean_size": 22.6, "mean_absolute_difference_in_changes_between_members_as_percent_of_their_mean_size": 30.8}}}, {"quantity": "the barrier, as the rise from the reactants to the highest of them, the top and the products, in eV", "methods_and_checks": ["Plane-wave PAW DFT. rev-vdW-DF2 made the structures and vibrations, from starts that learned potentials proposed, and r²SCAN+rVV10, optB88-vdW and RPBE are single points on those structures. optB88-vdW is close kin to rev-vdW-DF2, so their agreement shows little, and RPBE has no dispersion, so it binds large fragments too weakly. A star marks what is adsorbed. Each fragment is alone in its cell on a clean face, where a film that grows is crowded and rough. Energies are electronic, with no zero-point energy unless they say so. Against 15 barriers of small molecules on Ru, Rh, Ir and NiAl, derived from measurements (three are those of functionals that match molecular beams, one of them RPBE), the mean absolute error was 0.41 eV (46% of the mean size) in rev-vdW-DF2, 0.50 (55%) in r²SCAN+rVV10, 0.35 (39%) in optB88-vdW and 0.16 (18%) in RPBE. On average rev-vdW-DF2 put the 7 from the gas 0.56 eV (77%) too low, the 5 splittings on the surface 0.29 eV (31%) too low and the 3 recombinations 0.28 eV (22%) too high. In rev-vdW-DF2, 29 differences between them of over 0.2 eV (0.87 on average) were 58% off, and 86% had the right sign. So rev-vdW-DF2 missed our pass mark (0.2 eV and 25%, with differences under 50% off and 85% right in sign). RPBE met it. Trends between faces are barely tested. No measured case had a halogen, a precursor or a large ligand, or was on Mo or a silicide."], "members": [{"member": "Ru(0001)", "rev-vdW-DF2": 1.51, "r²SCAN+rVV10": 1.63, "optB88-vdW": 1.55, "RPBE": 1.49}, {"member": "Ru(10-11)", "rev-vdW-DF2": 1.37, "r²SCAN+rVV10": 1.44, "optB88-vdW": 1.42, "RPBE": 1.4}], "agreement": {"margin": 0.05, "all methods but RPBE": {"on_each_member's_sign": {"agree": 2, "disagree": 0}, "on_each_pair's_order": {"agree": 1, "disagree": 0}}, "all methods": {"on_each_member's_sign": {"agree": 2, "disagree": 0}, "on_each_pair's_order": {"agree": 1, "disagree": 0}}, "r²SCAN+rVV10 against rev-vdW-DF2": {"on_each_member's_sign": {"agree": 2, "disagree": 0}, "on_each_pair's_order": {"agree": 1, "disagree": 0}, "mean_difference": 0.095, "mean_absolute_difference_as_percent_of_the_mean_size": 6.6, "mean_absolute_difference_in_changes_between_members_as_percent_of_their_mean_size": 35.7}, "optB88-vdW against rev-vdW-DF2": {"on_each_member's_sign": {"agree": 2, "disagree": 0}, "on_each_pair's_order": {"agree": 1, "disagree": 0}, "mean_difference": 0.045, "mean_absolute_difference_as_percent_of_the_mean_size": 3.1, "mean_absolute_difference_in_changes_between_members_as_percent_of_their_mean_size": 7.1}, "RPBE against rev-vdW-DF2": {"on_each_member's_sign": {"agree": 2, "disagree": 0}, "on_each_pair's_order": {"agree": 1, "disagree": 0}, "mean_difference": 0.005, "mean_absolute_difference_as_percent_of_the_mean_size": 1.7, "mean_absolute_difference_in_changes_between_members_as_percent_of_their_mean_size": 35.7}}}]}